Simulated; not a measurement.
{"formula": "La", "space_group": "P6_3/mmc", "property": "electric field gradients and quadrupole couplings", "method": {"name": "r²SCAN", "program": "dft", "known_error": "In our tests on 74 crystals, 83 quadrupole couplings of various elements lay typically 10% from the measured ones, and within 25% four times in five, though small ones can be far off."}, "notes": ["The gradients are for atoms at rest. Vzz is the tensor's principal value of largest size. A coupling is the size of eQVzz/h, for the isotope's tabulated quadrupole moment Q (Stone, IAEA, INDC(NDS)-0833, 2021). A site's number counts its element's sites in the structure's order."], "values": {"sites": {"La1": {"Vzz_1e21_V_per_m2": 2.92, "asymmetry": 0.0, "Vzz_axis": "along c", "isotope": "139La", "quadrupole_coupling_size_MHz": 14.6, "highest_NQR_line_MHz": 3.12}, "La2": {"Vzz_1e21_V_per_m2": 3.3, "asymmetry": 0.0, "Vzz_axis": "along c", "isotope": "139La", "quadrupole_coupling_size_MHz": 16.4, "highest_NQR_line_MHz": 3.52}}}, "structure": {"cell": {"a": 3.781, "c": 12.035}, "sites": [["La", "2a", 0, 0, 0], ["La", "2c", "1/3", "2/3", 0.25]], "relaxed_in": "r²SCAN", "starting_structure": "a measured one from the Crystallography Open Database"}, "ground_state": {"method": "r²SCAN", "program": "dft", "energy_above_hull_meV_per_atom": 0, "magnetic_order": "none"}, "run_times": {"this_property": ["r²SCAN single point with electric field gradients (4 atoms, 9,000 k-points): 11 s on 16 vCPUs (Intel Xeon).", "r²SCAN single point with electric field gradients (4 atoms, 3,388 k-points): 19 s on 4 vCPUs (Intel Xeon).", "Together these used 4.2 vCPU-minutes."]}}